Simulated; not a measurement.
{"formula": "TaC", "space_group": "Fm-3m", "property": "relaxed structure and ground state", "method": {"name": "PBE0", "program": "dft", "in_general": "The crystal is relaxed with density functional theory in a plane-wave PAW code, using PBE0, a hybrid functional with a quarter of exact exchange, with spin. DFT starts from a learned potential's guess (PET-MAD or PET-OMat) where that lies near the starting structure, and from the starting structure too where the guess goes far. A few collinear magnetic orders are tried wherever a moment survives, and the relaxation keeps the starting symmetry unless such an order lowers it. All this is at 0 K, for perfectly ordered crystals, without zero-point energy, spin–orbit coupling, a Hubbard U or long-range dispersion forces. Here r²SCAN relaxes each crystal first and searches its magnetic orders. PBE0 then relaxes it again on a coarser k-mesh, and its energy is corrected to the usual mesh by the change that r²SCAN shows between the two. In HSE06, where we tested it, that leaves an error of about 2 meV per atom in an insulator, and up to 20 in a metal. Where both functionals give a crystal no moments and a gap of over 0.15 eV, and r²SCAN shows that the coarser mesh displaces its structure, that is corrected in the same way."}, "notes": ["PBE0 began from r²SCAN's result, and ran on a coarser k-mesh. Its energy is corrected to the usual mesh by the change that r²SCAN shows between the two, which in a metal leaves it uncertain by 5 to 20 meV per atom."], "values": {"volume_Å3_per_atom": 11.0, "density_g_per_cm3": 14.56, "formation_energy_eV_per_atom": -0.715, "band_gap_eV": 0.0, "magnetic_order": "none"}, "structure": {"cell": {"a": 4.449}, "sites": [["Ta", "4a", 0, 0, 0], ["C", "4b", 0.5, 0.5, 0.5]], "relaxed_in": "PBE0", "starting_structure": "a measured one from the Crystallography Open Database", "before_relaxation": {"space_group": "Fm-3m", "cell": {"a": 4.454}, "sites": [["Ta", "4a", 0, 0, 0], ["C", "4b", 0.5, 0.5, 0.5]]}}, "measured": ["Measured at an unlisted temperature: a = 4.454 Å (Wyckoff, Crystal Structures, volume 1, 1963; COD 9008731). The relaxed volume is 0.3% smaller."], "notes_on_the_results": {"notes": ["Relaxed TaC: space group Fm-3m, 2 atoms in the primitive cell, 11.00 Å³ per atom, 14.56 g/cm³", "Neighbours: Ta has 6 C at 2.22 Å and 12 Ta at 3.15 Å [TaC₆ octahedron]. C has 6 Ta at 2.22 Å.", "Formation energy: −0.715 eV per atom, from bcc Ta (space group Im-3m) and graphite (space group P6_3/mmc).", "Magnetism: no moments. No lower state with moments came from a search in r²SCAN, or from a start with high spins in PBE0.", "r²SCAN had relaxed the crystal to 11.11 Å³ per atom.", "Band gap (PBE0): none, so it is a metal."]}, "run_times": {"this_calculation": ["r²SCAN single point, 6 runs (2 atoms): from 2 s (7×7×7 k-mesh, spin-polarised) to 6 s (13×13×13 k-mesh, spin-polarised, light settings) on 4 vCPUs, summing to 18 s.", "r²SCAN relaxation, 2 runs (2 atoms, 4 steps): 5 s (16×16×16 k-mesh) and 7 s (21×21×21 k-mesh) on 4 vCPUs (AMD EPYC).", "PBE0 single point, 3 runs (2 atoms, 2,000 k-points): from 26 s to 42 s (spin-polarised) on 16 vCPUs, summing to 95 s.", "PBE0 relaxation (2 atoms, 2,000 k-points, 4 steps): 48 s on 16 vCPUs (AMD EPYC).", "Together these used 40 vCPU-minutes."]}}